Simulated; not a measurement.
{"formula": "Ba2PtInO6", "space_group": "R-3m", "property": "Bader charges", "method": {"name": "r²SCAN, with Bader's analysis of the density", "program": "our DFT code", "known_error": "In our tests on over 100 crystals, our DFT code's and VASP's mean charges of an element differed by 0.01 e in the median, and by about 0.3 e at most, in perchlorates, where our DFT code's match a calculation with all the electrons."}, "notes": ["Sites are numbered by element in the order of the structure's list, and are given only where an element's atoms differ by 0.05 e or more.", "A Bader charge is not an oxidation state: in a salt it's usually smaller, and in an alloy it also counts how the atoms share the space.", "Our own script averages the atoms' charges, and gives any maximum of the density on a bond between two like atoms of a non-metal or metalloid to those atoms.", "Electrons between the atoms, as in an electride, count as an atom's unless the density has a maximum there.", "The values leave out spin–orbit coupling.", "The remaining notes are on the crystal's structure and ground state.", "Without a U, r²SCAN can turn an insulating oxide or halide with moments into a metal.", "The magnetic orders were compared without spin–orbit coupling, which is strong on Pt, and can change which is lowest.", "r²SCAN can give a metal moments that are too large, or that the real one lacks, and can choose the wrong order."], "caution": "The crystal's structure or ground state is in some doubt; see the notes after the results.", "values": {"mean_charges_e": {"Ba": 1.62, "Pt": 1.75, "In": 1.96, "O": -1.16}, "charges_of_unlike_sites_e": {"Pt1": 1.91, "Pt2": 1.6}, "mean_basin_volumes_Å3": {"Ba": 23.2, "Pt": 11.4, "In": 10.8, "O": 13.2}}, "structure": {"cell": {"a": 5.875, "c": 29.692}, "sites": [["Ba", "6c", 0, 0, 0.1313], ["Ba", "6c", 0, 0, 0.2854], ["Pt", "3a", 0, 0, 0], ["Pt", "3b", 0, 0, 0.5], ["In", "6c", 0, 0, 0.4074], ["O", "18h", 0.156, 0.844, 0.4587], ["O", "18h", 0.1573, 0.8427, 0.0384]], "relaxed_in": "r²SCAN", "starting_structure": "a calculated one from the Alexandria database"}, "ground_state": {"method": "r²SCAN", "program": "our DFT code", "energy_above_hull_meV_per_atom": 35, "magnetic_order": "ferromagnetic"}, "notes_on_the_results": {"notes": ["The remaining notes are on the crystal's structure and ground state.", "The Pt ions lie on a symmetry axis and, by a rough count from the net moment, may have their d level partly filled. Uniform strains that split it led to no clearly lower state, but no run started from a Jahn–Teller distortion that alternates from ion to ion. So r²SCAN could have missed a gap that needs such a distortion, or an order of the orbitals or charges.", "Spin–orbit coupling takes the ground state's density of states at the Fermi level from 0.48 to 0.33 per eV per atom.", "Spin–orbit coupling takes the ground state's largest spin moment from 0.39 to 0.26 μB."]}, "run_times": {"this_property": ["Our DFT code, r²SCAN single point with Bader charges (20 atoms, 338 k-points, spin-polarised): 46 s on 16 vCPUs (AMD EPYC)."]}}